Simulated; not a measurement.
{"formula": "Zr5Si3", "space_group": "P6_3/mcm", "property": "core-level shift in X-ray photoemission", "of": {"line": "Zr 3d", "reference": "zirconium, in space group 194"}, "method": {"name": "r²SCAN without spin–orbit coupling, with a core electron lifted to the Fermi level on one atom in a supercell of 96 atoms, and the valence electrons relaxed (ΔSCF). Our own script subtracts the reference crystal's result", "program": "VASP 6.6.1", "known_error": "In our tests on 43 lines of metals it missed the measured shifts by 0.3 eV on average, and Pd's and Pt's in intermetallics were about 0.6 too high."}, "notes": ["The sites of Zr are numbered as the structure lists them, and a value without a site is the mean over its atoms.", "A positive shift is a higher binding energy than the reference's. The initial-state part is from the level's depth in the ground state, and the screening part is positive where the hole is screened less well than in the reference. Satellites, vibrations and surfaces are left out.", "The level's depth is from the crystal's own cell, and the screening part from two runs of the supercell with the same settings, with the hole and without. There the hole's atom is a species of its own, and the others may have softer PAW files.", "The reference was calculated at its measured structure."], "values": {"binding_energy_from_the_fermi_level_eV": 178.75, "binding_energy_shift_eV": -0.05, "initial_state_part_eV": -0.17, "screening_part_eV": 0.11, "binding_energy_from_the_fermi_level_by_site_eV": {"Zr1": 178.23, "Zr2": 179.09}, "binding_energy_shift_by_site_eV": {"Zr1": -0.57, "Zr2": 0.29}, "initial_state_part_by_site_eV": {"Zr1": -0.68, "Zr2": 0.17}, "screening_part_by_site_eV": {"Zr1": 0.11, "Zr2": 0.12}, "counted_from": "the Fermi level", "reference_counted_from": "the Fermi level"}, "structure": {"cell": {"a": 7.998, "c": 5.572}, "sites": [["Zr", "4d", "1/3", "2/3", 0], ["Zr", "6g", 0.2544, 0, 0.25], ["Si", "6g", 0.6114, 0, 0.25]], "relaxed_in": "r²SCAN", "starting_structure": "a measured one from the Crystallography Open Database"}, "ground_state": {"method": "r²SCAN", "program": "our DFT code", "energy_above_hull_meV_per_atom": 22, "magnetic_order": "none"}, "run_times": {"this_property": ["VASP, r²SCAN ground state with its core levels, 2 runs: 45 s (2 atoms, 5,733 k-points) and 2.2 min (16 atoms, 441 k-points) on 16 vCPUs (AMD EPYC).", "VASP, r²SCAN ΔSCF core-level binding energy from a ground state and a core-hole run, 3 runs: from 9.2 min (36 atoms, 48 k-points) to 33 min (96 atoms, 3×3×3 k-mesh) on 16 vCPUs (AMD EPYC), summing to 74 min.", "Together these used 21 vCPU-hours.", "Its runs, timed or not, include those on its reference."]}}